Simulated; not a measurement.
{"formula": "U2NpO6", "space_group": "P-3m1", "property": "orbital make-up of the electronic states", "method": {"name": "r²SCAN+U (U = 1 eV on uranium and 1 eV on Np), with Löwdin's projections of the states", "program": "dft", "known_error": "We haven't tested it with a U on an f shell, and without a U another choice of orbitals often changes a share by 10 to 60% of itself, and typically moves a centre by 0.1 eV, or by 0.3 for an early metal's d and 0.7 for a metal's p."}, "notes": ["The DFT code projects the states on free atoms' orbitals, made orthogonal by Löwdin's method, and our own script averages over energy, so counts and shares are approximate.", "A shell's centre is the mean energy of the middle 80% of its filled states, over all its element's atoms, and its marks are the means around their 10% and 90% points. Its count includes its share of the bonds, so a formally empty shell has one too.", "What a shell has below the lowest energy that is counted, as in the 2s bands of N, O and F, is left out, so its count can be short.", "Energies are from the valence-band top, and states are counted down to −12 eV. A shell may have gaps between its marks, so its centre is a mean and needn't be a level. Weight in a distant band can pull a mark far out, and the centre too.", "The U lowers the filled states of the shell that it acts on and raises the empty ones, so these figures depend on its size.", "In reality the 5f states of U and Np are much changed by spin–orbit coupling and by correlation, which are left out, so their figures are only a rough guide.", "The shares of the highest filled and the lowest empty state are means over any states that are degenerate with them. Those within 0.3 eV can differ, since a flatter band nearby can outweigh that state.", "The rest of the states lies in shells that aren't named, such as most elements' outer s, or in no orbital, as between the atoms. Most metals' empty p shells aren't projected on, so their neighbours' counts and shares take in part of that weight.", "The d shells of U and Np are wide enough to take in part of the neighbours' states, so their weight in the filled states can be too high.", "The remaining notes are on the crystal's structure and ground state.", "The ground state's moments on uranium and neptunium are the spins alone, without the orbital moments that spin–orbit coupling brings. The real moments on uranium and neptunium, and their order, may be quite different, or they may vanish.", "In our tests on UO₂, CeO₂ and CeF₃, the gap in r²SCAN+U was about 1 to 3 eV too narrow (against the measured gaps in Chen and Kaltsoyannis, J. Phys. Chem. C 126, 11426, 2022; Lukens et al., Chemical Science, 2023; and Itoh et al., Journal of Luminescence, 2009).", "r²SCAN+U can choose the wrong magnetic order, or give one to a crystal that really has none."], "caution": "The crystal's structure or ground state is in some doubt; see the notes after the results.", "structure": {"cell": {"a": 3.849, "c": 9.546}, "sites": [["U", "2d", "1/3", "2/3", 0.3319], ["Np", "1a", 0, 0, 0], ["O", "2c", 0, 0, 0.2484], ["O", "2d", "1/3", "2/3", 0.0823], ["O", "2d", "1/3", "2/3", 0.5846]], "relaxed_in": "r²SCAN+U (U = 1 eV on uranium and 1 eV on Np)", "starting_structure": "a calculated one from the Alexandria database"}, "values": {"filled_shells": {"U 6d": {"electrons_per_atom": 1.4, "centre_eV": -5.31, "lower_mark_eV": -6.3, "upper_mark_eV": -3.7}, "U 5f": {"electrons_per_atom": 2.7, "centre_eV": -1.39, "lower_mark_eV": -4.4, "upper_mark_eV": -0.3}, "Np 6d": {"electrons_per_atom": 1.3, "centre_eV": -5.18, "lower_mark_eV": -6.2, "upper_mark_eV": -3.6}, "Np 5f": {"electrons_per_atom": 3.7, "centre_eV": -1.91, "lower_mark_eV": -4.3, "upper_mark_eV": -1.2}, "O 2p": {"electrons_per_atom": 4.7, "centre_eV": -4.33, "lower_mark_eV": -5.9, "upper_mark_eV": -3.0}}, "shares_within_0.3_eV_of_the_valence_band_top_percent": {"U 5f": 83, "O 2p": 12, "Np 5f": 2, "U 6d": 1, "the rest": 1}, "shares_within_0.3_eV_of_the_conduction_band_bottom_percent": {"Np 5f": 77, "U 5f": 15, "O 2p": 3, "U 6d": 2, "Np 6d": 2, "the rest": 1}, "shares_of_the_highest_filled_state_percent": {"U 5f": 74, "O 2p": 19, "Np 5f": 5, "the rest": 2}, "shares_of_the_lowest_empty_state_percent": {"Np 5f": 83, "U 5f": 11, "U 6d": 3, "O 2p": 3, "the rest": 1}, "other_spins_edge_below_the_valence_band_top_eV": 2.64, "other_spins_edge_above_the_conduction_band_bottom_eV": 0.91, "top_and_bottom_have_opposite_spins": false}, "ground_state": {"method": "r²SCAN+U", "program": "dft", "energy_above_hull_meV_per_atom": 11, "magnetic_order": "ferromagnetic", "kind_of_order_is_decided_in_this_method": false}, "notes_on_the_results": {"notes": ["The remaining notes are on the crystal's structure and ground state.", "The magnetic order is undecided, since the lowest states are too close to rank with confidence.", "The gap depends on the order: in r²SCAN+U and on the same k-points, another state, with opposed spins and no net moment, has a gap that is 0.18 eV wider.", "An order of the f orbitals strains the crystal by up to 1.0% and shifts atoms by up to 0.03 Å, which is averaged out in the structure that is given.", "The electrons with a U may settle in several states, and this is the lowest that a search found in this cell. An order of f orbitals can distort a crystal far more here than it really does."]}, "run_times": {"this_property": ["r²SCAN+U single point with density of states (9 atoms, 243 k-points, 1,734-point k-mesh for the density of states, spin-polarised): 3.0 min on 16 vCPUs (Intel Xeon)."]}}